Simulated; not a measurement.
{"subject": "A step of wet etching: the Si–O bond of Si(OH)₃–OSi(OH)₃, attacked in water by HF₂⁻, with 6 further water molecules", "context": "The cluster is a free molecule that stands for one site of SiO₂, with no lattice to hold it. The etchant is met in buffered and dilute HF. Clusters and etchants are crossed systematically, so this needn't be a workable etch, and one step's rate isn't a film's etch rate.", "cluster_smiles": "O[Si](O)(O)[O:2][Si:1](O)(O)O", "etchant_smiles": "[F-:3].F", "numbered_atoms": "1 is the centre, 2 leaves it, and 3 or an atom like it attacks. Protons on N, O, S and halogens are free to move, so the names are of the starting forms.", "total_charge": -1, "method": {"search": "A learned potential (OrbMol-v2), with a correction for the solvent that we fitted to DFT, searched at random for the complexes, intermediates and saddles, with protons passing directly or by way of the other molecules. It kept only paths on which the named etchant breaks the named bond, though a water may bind the centre too, and which leave the cluster's other bonds whole. So an attack by another of the molecules, on another bond or on a capping group may be faster. Most of that search ran on a quicker network that we taught to copy the potential, which then refined the lowest. All structures are closed shells, so no path by way of radicals, or of the solid's own electrons and holes, was searched.", "structures_and_vibrations": "B3LYP-D4 in PySCF, in a C-PCM continuum of water with SMD's radii (but at least 2 Å for metals), then converged the lowest candidates, followed each saddle downhill to both its ends by relaxations in short steps, and gave the vibrations, by differences of its forces. Its basis is def2-SVP on H to F, and def2-TZVP on heavier atoms without the main groups' f functions, with diffuse functions on N, chalcogens and halogens. Every structure, vibration and energy here is from DFT or beyond. ", "energies": "Final energies are single points by PySCF, in the def2-TZVPD basis with density fitting, in SMD's continuum of water at 25 °C, with SMD18's radii for Br and I and at least 2 Å for each metal. Elements past Kr have def2's scalar-relativistic core potentials, and there is no other relativity, no spin–orbit coupling and no counterpoise correction. The second continuum is C-PCM, with 1.2 times the van der Waals radii (1.32 Å for H, and at least 2.4 Å for metals) and no surface tensions. The values in a vacuum are on the same structures. There most ions with two or more negative charges don't bind their last electrons, which only the basis holds in. CCSD(T) is a composite estimate of its basis limit in a vacuum, with ωB97M-V's solvation energy added: Hartree–Fock in quadruple zeta, MP2's correlation extrapolated from triple and quadruple zeta (both by PySCF), and Psi4's DLPNO-CCSD(T) less its local MP2 in triple zeta, with its normal cut-offs, but for a tight one on pairs and looser ones on triples. The bases are jun-cc-pV(n+d)Z for H, B to F and Al to Cl, cc-pwCVnZ for the d block, and aug-cc-pwCVnZ less its highest diffuse shell for the heavier p block, with core potentials from Cu on. The d block's outer cores and the heavier p block's d shells are correlated, and other cores are frozen. On 14 small reactions of ours, the local approximation was 0.014 eV (0.6% of their mean size) from canonical CCSD(T) on average, and at most 0.04 eV (3%), and bound every complex a little too weakly.", "charges_and_bond_orders": "Charges, Wiberg's bond orders (both in intrinsic atomic orbitals) and frontier levels are ωB97M-V's in SMD. Atoms are numbered by their lines in that point's own structure, and angles are in degrees.", "free_energies": "A free energy adds to each method's energy the zero-point and thermal terms of a rigid rotor and harmonic oscillator, with Grimme's free-rotor entropy for soft modes, at 1 mol/L. Each state is the lowest arrangement that was found for it, with no symmetry number or entropy of conformers, so values are for one bond. Changes of conformer and of hydrogen bonds, the moves of protons away from an intermediate's centre or within the reactants' and products' complexes, and a metal's uptake of water are all taken to be fast.", "barriers_and_rates": "The barrier is the largest rise in free energy along the path, from the separate reactants, their complex, or any intermediate that is reached before that rise's top. B3LYP-D4, with estimated thermal terms, judges which minima off the path are so reached. But where such a minimum seemed deep enough to raise the barrier, and its way in lay within about 30 kJ/mol of that top, ωB97M-V at 25 °C settles it for all methods. Every method's barrier is along the path that is lowest by ωB97M-V, which needn't be its own lowest. Rates are Eyring's, with no tunnelling or recrossing. The continuum is that of pure water at 25 °C at every temperature, which is a rough stand-in for a hot or concentrated bath, and its own entropy is counted in the energy. Bringing molecules together costs a gas's entropy here, so a barrier from the separate reactants probably grows too fast with temperature, by roughly 15 kJ/mol in 100 K, and these rates give no reliable activation energy."}, "known_errors": "These calculations missed their check against measurements, in every method. On 31 measured rates of molecules in water, ωB97M-V's barriers are 13 kJ/mol (17%) off on average, which is over a hundredfold in rate. It orders 49 of 53 clearly different pairs of molecules' rates rightly, but its differences are about as far off as the measured ones are large. Against 19 etch rates of Si, Ge and their compounds, each taken as one site's barrier, it's 27 kJ/mol (30%) off, and orders only 16 of 21 clear pairs rightly, so it doesn't predict selectivities. Its 22 activation energies are 30 kJ/mol (51%) too low on average. No molecule tested an oxidation, fluoride's attack on Si, or any bond of Si or Ge but Si–O, and nothing tested HfO₂, ZrO₂, a low-k film or any III–V compound but AlN. For Si–O bonds, ωB97M-V's barriers are 13 kJ/mol (19%) too high on average for four methylsiloxanes with H₃O⁺ and OH⁻, but 30 (30%) too low against six etch rates of silica. In our own tests, three new searches in place of the one, with an earlier and less thorough way of following them up, moved 102 barriers by 4 kJ/mol (6%) on average, 13 of them by over 10, and by at most 26. Converging and vibrating the structures again in a triple-zeta basis on every atom moved 21 smaller cases' barriers by 1.2 kJ/mol (1.4%) on average, and by at most 4. The forces leave out the grid's response. Adding it, on a finer grid, moved 34 structures' free energies by 0.3 kJ/mol on average (0.4% of a typical barrier), and by at most 3.", "separate_reactants": {"about": "The zero of every level is the cluster alone at 1 mol/L, and the etchant together with its waters at 1 mol/L, each in the continuum.", "cluster": {"centre": "Si6", "centre's_charge": 1.98, "centre's_neighbours": [{"atoms": "Si6–O5", "group": "O(Si), which leaves", "length_ang": 1.624, "bond_order": 0.7, "charge": -1.03, "hydrogen_bonds_accepted": 0}, {"atoms": "Si6–O7", "group": "OH", "length_ang": 1.631, "bond_order": 0.75, "charge": -0.92, "hydrogen_bonds_accepted": 0, "angle_from_the_leaving_atom": 113}, {"atoms": "Si6–O8", "group": "OH", "length_ang": 1.633, "bond_order": 0.75, "charge": -0.92, "hydrogen_bonds_accepted": 0, "angle_from_the_leaving_atom": 106}, {"atoms": "Si6–O9", "group": "OH", "length_ang": 1.634, "bond_order": 0.76, "charge": -0.92, "hydrogen_bonds_accepted": 0, "angle_from_the_leaving_atom": 110}], "highest_filled_eV": -11.518, "lowest_empty_eV": 0.468}, "etchant_with_its_waters": {"molecules": "HF₂⁻ + 6 H₂O", "highest_filled_eV": -11.17}}, "mechanism": "associative: the centre takes a new group, and the bond breaks afterwards", "lowest_path_found": [{"point": "the reactants' complex", "molecules": "Si₂H₆O₇ + 2 F⁻ + H₃O⁺ + 5 H₂O", "free_energy_at_25_C_kJ_per_mol": {"PBE0-D3(BJ)": -10.5, "r²SCAN-D4": -13.3, "LC-ωPBE-D3(BJ)": -2.5, "ωB97M-V in C-PCM": -0.1}, "energy_without_thermal_terms_by_ωB97M-V_kJ_per_mol": -74.5, "centre": "Si6", "centre's_charge": 1.93, "centre's_neighbours": [{"atoms": "Si6–O5", "group": "O(Si), which leaves", "length_ang": 1.626, "bond_order": 0.69, "charge": -1.03, "hydrogen_bonds_accepted": 0}, {"atoms": "Si6–O7", "group": "OH", "length_ang": 1.631, "bond_order": 0.77, "charge": -0.95, "hydrogen_bonds_accepted": 0, "angle_from_the_leaving_atom": 107}, {"atoms": "Si6–O8", "group": "OH", "length_ang": 1.634, "bond_order": 0.75, "charge": -0.92, "hydrogen_bonds_accepted": 1, "angle_from_the_leaving_atom": 111}, {"atoms": "Si6–O9", "group": "OH", "length_ang": 1.632, "bond_order": 0.77, "charge": -0.94, "hydrogen_bonds_accepted": 0, "angle_from_the_leaving_atom": 110}]}, {"point": "saddle 1", "what": "Between the two ends of its descents, Si6–F10 forms.", "unstable_mode_per_cm": "184i", "that_mode_mostly_changes": ["Si6–F10"], "free_energy_at_25_C_kJ_per_mol": {"ωB97M-V": 45.0, "PBE0-D3(BJ)": 41.0, "r²SCAN-D4": 33.5, "LC-ωPBE-D3(BJ)": 45.9, "ωB97M-V in C-PCM": 42.4}, "energy_without_thermal_terms_by_ωB97M-V_kJ_per_mol": -33.1, "centre": "Si6", "centre's_charge": 1.9, "centre's_neighbours": [{"atoms": "Si6–O5", "group": "O(Si), which leaves", "length_ang": 1.641, "bond_order": 0.67, "charge": -1.02, "hydrogen_bonds_accepted": 0}, {"atoms": "Si6–O7", "group": "OH", "length_ang": 1.651, "bond_order": 0.74, "charge": -0.92, "hydrogen_bonds_accepted": 0, "angle_from_the_leaving_atom": 117}, {"atoms": "Si6–O8", "group": "OH", "length_ang": 1.693, "bond_order": 0.64, "charge": -0.91, "hydrogen_bonds_accepted": 1, "angle_from_the_leaving_atom": 101}, {"atoms": "Si6–O9", "group": "OH", "length_ang": 1.647, "bond_order": 0.74, "charge": -0.9, "hydrogen_bonds_accepted": 1, "angle_from_the_leaving_atom": 115}, {"atoms": "Si6–F10", "group": "F", "length_ang": 2.161, "bond_order": 0.23, "charge": -0.66, "hydrogen_bonds_accepted": 1, "angle_from_the_leaving_atom": 81}]}, {"point": "intermediate 1", "what": "an adduct", "molecules": "Si₂H₆O₇F⁻ + F⁻ + H₃O⁺ + 5 H₂O", "free_energy_at_25_C_kJ_per_mol": {"ωB97M-V": 19.7, "PBE0-D3(BJ)": 15.0, "r²SCAN-D4": 9.4, "LC-ωPBE-D3(BJ)": 18.6, "ωB97M-V in C-PCM": 19.1}, "energy_without_thermal_terms_by_ωB97M-V_kJ_per_mol": -67.0, "centre": "Si6", "centre's_charge": 1.91, "centre's_neighbours": [{"atoms": "Si6–O5", "group": "O(Si), which leaves", "length_ang": 1.717, "bond_order": 0.56, "charge": -1.05, "hydrogen_bonds_accepted": 0}, {"atoms": "Si6–O7", "group": "OH", "length_ang": 1.686, "bond_order": 0.68, "charge": -0.9, "hydrogen_bonds_accepted": 1, "angle_from_the_leaving_atom": 92}, {"atoms": "Si6–O8", "group": "OH", "length_ang": 1.703, "bond_order": 0.63, "charge": -0.85, "hydrogen_bonds_accepted": 2, "angle_from_the_leaving_atom": 90}, {"atoms": "Si6–O9", "group": "OH", "length_ang": 1.687, "bond_order": 0.67, "charge": -0.87, "hydrogen_bonds_accepted": 1, "angle_from_the_leaving_atom": 91}, {"atoms": "Si6–F10", "group": "F", "length_ang": 1.753, "bond_order": 0.47, "charge": -0.66, "hydrogen_bonds_accepted": 0, "angle_from_the_leaving_atom": 179}]}, {"point": "saddle 2", "what": "Between the two ends of its descents, Si6–O5 breaks and H36 moves from O17 to O5.", "unstable_mode_per_cm": "489i", "that_mode_mostly_changes": ["O17–H36", "O5–H36"], "free_energy_at_25_C_kJ_per_mol": {"ωB97M-V": 40.4, "PBE0-D3(BJ)": 33.0, "r²SCAN-D4": 26.4, "LC-ωPBE-D3(BJ)": 37.7, "ωB97M-V in C-PCM": 42.1}, "energy_without_thermal_terms_by_ωB97M-V_kJ_per_mol": -34.2, "centre": "Si6", "centre's_charge": 1.92, "centre's_neighbours": [{"atoms": "Si6–O5", "group": "OH(Si), which leaves", "length_ang": 1.94, "bond_order": 0.37, "charge": -0.92, "hydrogen_bonds_accepted": 0}, {"atoms": "Si6–O7", "group": "OH", "length_ang": 1.653, "bond_order": 0.74, "charge": -0.93, "hydrogen_bonds_accepted": 0, "angle_from_the_leaving_atom": 89}, {"atoms": "Si6–O8", "group": "OH", "length_ang": 1.677, "bond_order": 0.67, "charge": -0.89, "hydrogen_bonds_accepted": 1, "angle_from_the_leaving_atom": 87}, {"atoms": "Si6–O9", "group": "OH", "length_ang": 1.665, "bond_order": 0.71, "charge": -0.92, "hydrogen_bonds_accepted": 0, "angle_from_the_leaving_atom": 88}, {"atoms": "Si6–F10", "group": "F", "length_ang": 1.692, "bond_order": 0.51, "charge": -0.65, "hydrogen_bonds_accepted": 0, "angle_from_the_leaving_atom": 179}], "other_changing_bonds": [{"atoms": "O5–H36", "length_ang": 1.16, "bond_order": 0.46}, {"atoms": "O17–H36", "length_ang": 1.266, "bond_order": 0.37}]}, {"point": "the products' complex", "molecules": "SiH₄O₄ + SiH₃O₃F + F⁻ + 6 H₂O", "free_energy_at_25_C_kJ_per_mol": {"ωB97M-V": 6.8, "PBE0-D3(BJ)": -6.7, "r²SCAN-D4": -8.5, "LC-ωPBE-D3(BJ)": 4.9, "ωB97M-V in C-PCM": 2.6}, "energy_without_thermal_terms_by_ωB97M-V_kJ_per_mol": -63.9, "centre": "Si6", "centre's_charge": 1.99, "centre's_neighbours": [{"atoms": "Si6–O5", "group": "OH(Si), which leaves", "length_ang": 3.583, "bond_order": 0, "charge": -0.91, "hydrogen_bonds_accepted": 1}, {"atoms": "Si6–O7", "group": "OH", "length_ang": 1.62, "bond_order": 0.78, "charge": -0.92, "hydrogen_bonds_accepted": 1}, {"atoms": "Si6–O8", "group": "OH", "length_ang": 1.627, "bond_order": 0.76, "charge": -0.91, "hydrogen_bonds_accepted": 1}, {"atoms": "Si6–O9", "group": "OH", "length_ang": 1.616, "bond_order": 0.78, "charge": -0.92, "hydrogen_bonds_accepted": 1}, {"atoms": "Si6–F11", "group": "F", "length_ang": 1.614, "bond_order": 0.62, "charge": -0.59, "hydrogen_bonds_accepted": 0}]}], "barrier": {"at_25_C_kJ_per_mol": {"ωB97M-V": 45.0, "PBE0-D3(BJ)": 51.5, "r²SCAN-D4": 46.8, "LC-ωPBE-D3(BJ)": 48.4}, "range_over_the_methods_kJ_per_mol": 9.0, "that_range_as_percent_of_ωB97M-V's_barrier": 20, "by_ωB97M-V_it_runs": "from the separate reactants to saddle 1", "its_parts_by_ωB97M-V_kJ_per_mol": {"energy_in_a_vacuum": -73.5, "the_continuum": 40.4, "zero_point_energy": 15.2, "thermal_enthalpy": -5.6, "minus_T_times_entropy": 68.5}, "the_same_rise_by_the_structures'_B3LYP-D4_kJ_per_mol": 27.3}, "rates": [{"celsius": 25, "barrier_by_ωB97M-V_kJ_per_mol": 45.0, "log10_of_the_rate_per_second_with_1_mol_per_L_of_etchant": {"ωB97M-V": 4.9, "PBE0-D3(BJ)": 3.8, "r²SCAN-D4": 4.6, "LC-ωPBE-D3(BJ)": 4.3, "ωB97M-V in C-PCM": 5.3}, "log10_of_the_dilute_rate_constant_from_the_separate_reactants_by_ωB97M-V_L_per_mol_s": 4.9}, {"celsius": 80, "barrier_by_ωB97M-V_kJ_per_mol": 57.9, "log10_of_the_rate_per_second_with_1_mol_per_L_of_etchant": {"ωB97M-V": 4.3, "PBE0-D3(BJ)": 4.9, "r²SCAN-D4": 5.9, "LC-ωPBE-D3(BJ)": 4.2, "ωB97M-V in C-PCM": 4.7}}], "another_path": {"mechanism": "associative: the centre takes a new group, and the bond breaks afterwards", "points": ["the reactants' complex", "saddle 1", "intermediate 1", {"point": "saddle 3", "what": "Between the two ends of its descents, H36 moves from O14 to O5.", "unstable_mode_per_cm": "574i", "that_mode_mostly_changes": ["O14–H36", "O5–H36"], "free_energy_at_25_C_kJ_per_mol": {"ωB97M-V": 33.7, "PBE0-D3(BJ)": 27.6, "r²SCAN-D4": 21.5, "LC-ωPBE-D3(BJ)": 32.0, "ωB97M-V in C-PCM": 32.0}, "energy_without_thermal_terms_by_ωB97M-V_kJ_per_mol": -39.0, "centre": "Si6", "centre's_charge": 1.92, "centre's_neighbours": [{"atoms": "Si6–O5", "group": "OH(Si), which leaves", "length_ang": 1.872, "bond_order": 0.41, "charge": -0.91, "hydrogen_bonds_accepted": 0}, {"atoms": "Si6–O7", "group": "OH", "length_ang": 1.65, "bond_order": 0.75, "charge": -0.93, "hydrogen_bonds_accepted": 0, "angle_from_the_leaving_atom": 91}, {"atoms": "Si6–O8", "group": "OH", "length_ang": 1.673, "bond_order": 0.69, "charge": -0.9, "hydrogen_bonds_accepted": 1, "angle_from_the_leaving_atom": 87}, {"atoms": "Si6–O9", "group": "OH", "length_ang": 1.69, "bond_order": 0.65, "charge": -0.86, "hydrogen_bonds_accepted": 2, "angle_from_the_leaving_atom": 87}, {"atoms": "Si6–F10", "group": "F", "length_ang": 1.708, "bond_order": 0.51, "charge": -0.65, "hydrogen_bonds_accepted": 0, "angle_from_the_leaving_atom": 177}], "other_changing_bonds": [{"atoms": "O5–H36", "length_ang": 1.166, "bond_order": 0.46}, {"atoms": "O14–H36", "length_ang": 1.263, "bond_order": 0.37}]}, {"point": "intermediate 2", "what": "an adduct", "molecules": "Si₂H₇O₇F + F⁻ + 6 H₂O", "free_energy_at_25_C_kJ_per_mol": {"ωB97M-V": 33.4, "PBE0-D3(BJ)": 31.0, "r²SCAN-D4": 24.6, "LC-ωPBE-D3(BJ)": 34.5, "ωB97M-V in C-PCM": 27.6}, "energy_without_thermal_terms_by_ωB97M-V_kJ_per_mol": -46.0, "centre": "Si6", "centre's_charge": 1.93, "centre's_neighbours": [{"atoms": "Si6–O5", "group": "OH(Si), which leaves", "length_ang": 1.924, "bond_order": 0.36, "charge": -0.88, "hydrogen_bonds_accepted": 0}, {"atoms": "Si6–O7", "group": "OH", "length_ang": 1.65, "bond_order": 0.75, "charge": -0.93, "hydrogen_bonds_accepted": 0, "angle_from_the_leaving_atom": 89}, {"atoms": "Si6–O8", "group": "OH", "length_ang": 1.671, "bond_order": 0.68, "charge": -0.89, "hydrogen_bonds_accepted": 1, "angle_from_the_leaving_atom": 87}, {"atoms": "Si6–O9", "group": "OH", "length_ang": 1.674, "bond_order": 0.69, "charge": -0.89, "hydrogen_bonds_accepted": 1, "angle_from_the_leaving_atom": 84}, {"atoms": "Si6–F10", "group": "F", "length_ang": 1.692, "bond_order": 0.52, "charge": -0.64, "hydrogen_bonds_accepted": 0, "angle_from_the_leaving_atom": 178}]}, {"point": "saddle 4", "what": "Between the two ends of its descents, Si6–O5 breaks.", "unstable_mode_per_cm": "115i", "that_mode_mostly_changes": ["O5–Si6"], "free_energy_at_25_C_kJ_per_mol": {"ωB97M-V": 34.6, "PBE0-D3(BJ)": 37.4, "r²SCAN-D4": 29.4, "LC-ωPBE-D3(BJ)": 41.7, "ωB97M-V in C-PCM": 30.4}, "energy_without_thermal_terms_by_ωB97M-V_kJ_per_mol": -44.2, "centre": "Si6", "centre's_charge": 1.96, "centre's_neighbours": [{"atoms": "Si6–O5", "group": "OH(Si), which leaves", "length_ang": 2.276, "bond_order": 0.2, "charge": -0.89, "hydrogen_bonds_accepted": 0}, {"atoms": "Si6–O7", "group": "OH", "length_ang": 1.62, "bond_order": 0.8, "charge": -0.93, "hydrogen_bonds_accepted": 0, "angle_from_the_leaving_atom": 84}, {"atoms": "Si6–O8", "group": "OH", "length_ang": 1.653, "bond_order": 0.71, "charge": -0.89, "hydrogen_bonds_accepted": 1, "angle_from_the_leaving_atom": 81}, {"atoms": "Si6–O9", "group": "OH", "length_ang": 1.655, "bond_order": 0.71, "charge": -0.88, "hydrogen_bonds_accepted": 1, "angle_from_the_leaving_atom": 80}, {"atoms": "Si6–F10", "group": "F", "length_ang": 1.651, "bond_order": 0.57, "charge": -0.62, "hydrogen_bonds_accepted": 0, "angle_from_the_leaving_atom": 178}]}, "the products' complex"], "barrier_at_25_C_kJ_per_mol": {"ωB97M-V": 45.0, "PBE0-D3(BJ)": 51.5, "r²SCAN-D4": 46.8, "LC-ωPBE-D3(BJ)": 48.4, "ωB97M-V in C-PCM": 42.5}}, "net_reaction": {"about": "That bond's reaction with the neutral reagent, between separate molecules in the continuum with no explicit water, each at 1 mol/L but for water, which is pure. Against eight measured equilibria, ωB97M-V's net reactions are 28 kJ/mol (109%) too favourable for the four in which HF replaces a borate's OH, and 6 (47%) off on average for the rest. Against the NBS tables (Wagman et al., J. Phys. Chem. Ref. Data 11, Suppl. 2, 1982), ωB97M-V in SMD hydrates a lone HF 14 kJ/mol (43%) too weakly, and a water 4 kJ/mol (16%) too strongly, which by itself makes the side with HF too high.", "smiles": "F + O[Si](O)(O)O[Si](O)(O)O >> O[Si](O)(O)F + O[Si](O)(O)O", "free_energy_at_25_C_kJ_per_mol": {"ωB97M-V": -34.1, "PBE0-D3(BJ)": -32.7, "r²SCAN-D4": -37.0, "LC-ωPBE-D3(BJ)": -31.2, "CCSD(T)": -33.4, "ωB97M-V in C-PCM": -30.8}, "energy_without_thermal_terms_by_ωB97M-V_kJ_per_mol": -21.6}, "starts_in_the_search": 9576, "series": ["Si–OSi(OH)₃, with OH or F on the centre, in which what changes is the number of F groups on the centre", "Si(OH)–OSi(OH)₃, with OH or OSi(OH)₃ on the centre, in which what changes is the number of OSi(OH)₃ groups on the centre", "Si(OH)₃ bound to another Si through O, in which what changes is the group that leaves", "Si(OH)₃ bound to a glass's dopant through O, in which what changes is the group that leaves", "Si–OSi(OH)₃, with OH or CH₃ on the centre, in which what changes is the number of CH₃ groups on the centre", "M(OH)₃–OM(OH)₃, in which what changes is the element M", "M(OH)₃–OSi(OH)₃, in which what changes is the element M", "Si(OH)₃–OSi(OH)₃ with each etchant"], "structures_ang": {"the separate cluster": ["O -1.557 0.473 2.389", "Si -0.546 -0.387 1.442", "O -1.241 -1.705 0.764", "O 0.661 -0.760 2.476", "O -0.027 0.503 0.187", "Si 0.542 0.548 -1.333", "O -0.601 0.223 -2.450", "O 1.672 -0.627 -1.416", "O 1.112 2.045 -1.658", "H -2.380 0.815 2.008", "H -1.608 -2.391 1.341", "H 1.400 -1.299 2.157", "H -1.300 0.872 -2.620", "H 2.145 -0.771 -2.250", "H 1.728 2.463 -1.038"], "the reactants' complex": ["O 0.724 2.257 1.966", "Si -0.422 1.266 1.378", "O -1.838 2.074 1.323", "O -0.520 -0.053 2.366", "O -0.005 0.721 -0.089", "Si 0.034 0.540 -1.704", "O 1.262 -0.478 -2.046", "O -1.378 -0.064 -2.262", "O 0.197 1.995 -2.425", "F 2.790 -0.935 0.000", "F -0.598 -3.136 0.273", "O 2.253 3.331 -1.274", "O 1.168 -1.987 1.465", "O -1.548 -2.709 -2.121", "O -2.445 -1.697 1.449", "O 3.034 1.578 0.720", "O -3.357 0.377 -0.198", "H 1.634 2.081 1.612", "H -2.527 1.594 0.793", "H -1.292 -0.655 2.182", "H 1.886 -0.683 -1.296", "H -1.460 -1.063 -2.257", "H 0.931 2.555 -2.057", "H 0.437 -2.509 0.900", "H 1.935 4.116 -0.802", "H 2.578 2.725 -0.565", "H 1.880 -1.540 0.821", "H 0.664 -1.250 1.905", "H -0.972 -3.139 -2.772", "H -1.143 -2.913 -1.235", "H -1.819 -2.326 0.998", "H -3.015 -2.237 2.016", "H 2.986 0.616 0.464", "H 3.904 1.706 1.126", "H -2.791 0.270 -0.991", "H -3.170 -0.427 0.337"], "saddle 1": ["O 0.977 -0.015 2.829", "Si 0.321 1.046 1.754", "O 0.760 2.567 2.135", "O -1.303 0.836 1.800", "O 0.941 0.604 0.340", "Si 1.067 0.576 -1.296", "O 2.476 1.124 -1.961", "O 0.179 1.958 -1.704", "O 0.151 -0.563 -2.054", "F 2.355 -1.100 -0.845", "F -0.081 -3.425 0.885", "O -2.365 1.763 -0.488", "O 1.880 -2.117 1.312", "O 0.182 -3.266 -1.746", "O -2.186 -1.796 1.094", "O 0.999 4.046 -0.109", "O -2.563 -0.738 -1.432", "H 0.612 -0.122 3.720", "H 0.854 3.197 1.368", "H -1.808 1.261 1.056", "H 3.200 0.491 -1.841", "H -0.752 1.951 -1.396", "H 0.347 -1.523 -1.915", "H 0.998 -2.717 1.150", "H -2.609 0.880 -0.882", "H -3.132 2.344 -0.607", "H 2.103 -1.657 0.388", "H 1.624 -1.400 1.946", "H 0.074 -3.391 -0.769", "H 1.003 -3.730 -1.967", "H -1.853 -0.950 1.454", "H -1.399 -2.393 1.048", "H 0.709 3.370 -0.773", "H 0.353 4.765 -0.182", "H -1.634 -0.685 -1.752", "H -2.481 -1.196 -0.559"], "intermediate 1": ["O 3.036 -0.326 -0.864", "Si 1.628 0.485 -0.589", "O 1.979 1.591 0.564", "O 1.153 1.329 -1.924", "O 0.487 -0.554 -0.134", "Si -0.068 -2.144 -0.471", "O 1.375 -2.540 -1.247", "O -1.369 -1.508 -1.368", "O -0.272 -2.446 1.176", "F -0.677 -3.752 -0.810", "F 0.019 3.107 1.300", "O -0.342 -0.557 3.028", "O 2.313 0.406 3.116", "O -1.597 1.430 1.931", "O -0.962 3.060 -1.227", "O -0.497 -0.049 -3.540", "O -2.473 0.863 -0.420", "H 2.841 -1.263 -1.072", "H 1.253 2.222 0.839", "H 0.616 0.825 -2.594", "H 1.410 -3.445 -1.590", "H -1.996 -2.180 -1.674", "H -0.649 -3.314 1.379", "H -0.874 2.175 1.696", "H 1.407 0.037 3.181", "H -0.770 -0.910 3.823", "H -0.323 -1.305 2.364", "H 2.310 0.845 2.240", "H -1.122 0.644 2.369", "H -1.976 1.116 1.029", "H -0.664 3.233 -0.304", "H -0.205 2.561 -1.603", "H -0.062 -0.661 -4.152", "H -0.871 -0.619 -2.827", "H -1.990 1.610 -0.852", "H -2.068 0.037 -0.776"], "saddle 2": ["O 3.103 -0.701 -0.514", "Si 1.698 0.103 -0.310", "O 1.830 0.955 1.072", "O 1.349 1.128 -1.524", "O 0.485 -1.029 -0.189", "Si 0.349 -2.964 -0.206", "O 0.227 -2.955 1.442", "O 1.858 -2.976 -0.939", "O -0.996 -2.815 -1.175", "F 0.219 -4.650 -0.253", "F 0.317 2.903 1.497", "O 0.761 -0.696 3.018", "O -2.303 1.600 -1.502", "O -1.296 1.216 2.682", "O -0.942 3.715 -0.602", "O -0.562 0.457 -3.275", "O -1.683 -0.138 0.436", "H 2.932 -1.647 -0.740", "H 1.237 1.772 1.215", "H 0.690 0.841 -2.215", "H 0.388 -2.117 1.928", "H 2.206 -3.864 -1.110", "H -1.214 -1.921 -1.472", "H -0.661 0.566 3.048", "H 1.288 -0.096 2.439", "H 1.329 -0.897 3.777", "H -3.225 1.848 -1.668", "H -1.835 2.431 -1.199", "H -0.712 1.922 2.291", "H -1.603 0.387 1.289", "H -0.270 3.981 -1.247", "H -0.429 3.412 0.204", "H -1.303 0.812 -2.726", "H -0.709 -0.500 -3.319", "H -1.984 0.500 -0.268", "H -0.540 -0.583 0.118"], "the products' complex": ["O 0.951 0.005 -4.043", "Si 0.264 -0.309 -2.584", "O -1.302 0.112 -2.654", "O 0.416 -1.922 -2.352", "O 1.047 0.451 -1.362", "Si 0.453 -0.902 1.902", "O -0.998 -1.291 1.294", "O 1.658 -0.900 0.809", "O 0.354 0.496 2.705", "F -1.980 2.825 0.415", "F 0.917 -2.038 2.950", "O 1.952 2.629 1.888", "O 2.504 -2.861 -0.965", "O -1.236 -3.159 -0.534", "O -1.754 1.982 2.814", "O -2.554 0.419 -0.357", "O 0.462 2.796 -0.460", "H 0.963 0.921 -4.357", "H -1.800 0.219 -1.785", "H 1.239 -2.287 -1.922", "H -1.092 -2.044 0.631", "H 1.494 -0.354 -0.015", "H -0.511 1.028 2.761", "H -0.731 -2.754 -1.279", "H 1.482 1.838 2.236", "H 2.855 2.325 1.711", "H 2.352 -3.779 -0.693", "H 2.297 -2.318 -0.173", "H -2.371 1.360 -0.076", "H -2.152 -3.220 -0.847", "H -2.565 1.489 3.012", "H -1.879 2.340 1.881", "H -2.054 -0.130 0.281", "H 0.782 1.387 -1.056", "H -0.481 2.828 -0.130", "H 1.018 2.815 0.354"], "saddle 3": ["O 3.147 -0.931 -1.520", "Si 1.834 -0.031 -1.138", "O 2.450 1.327 -0.500", "O 0.906 0.249 -2.446", "O 0.905 -0.805 0.014", "Si 0.352 -2.588 0.155", "O 1.046 -2.727 1.645", "O 1.217 -2.873 -1.248", "O -1.233 -2.017 0.020", "F -0.198 -4.204 0.224", "F 0.868 2.885 0.755", "O 2.308 -0.639 2.977", "O -2.832 1.833 -0.809", "O 0.131 0.704 1.753", "O -1.004 3.805 -0.771", "O -1.677 -0.298 -2.137", "O -2.423 0.155 1.355", "H 2.893 -1.862 -1.665", "H 1.849 2.001 -0.062", "H -0.076 0.073 -2.369", "H 1.541 -1.965 2.019", "H 1.165 -3.786 -1.567", "H -1.886 -2.733 0.046", "H -0.867 0.612 1.729", "H 1.588 -0.013 2.762", "H 3.084 -0.284 2.516", "H -2.206 2.608 -0.793", "H -3.696 2.186 -1.068", "H 0.364 1.636 1.423", "H -2.100 -0.651 0.894", "H -1.318 4.633 -0.377", "H -0.274 3.484 -0.168", "H -2.124 0.482 -1.732", "H -1.597 -0.941 -1.398", "H -2.659 0.773 0.624", "H 0.522 -0.096 0.856"], "intermediate 2": ["O 3.163 -0.554 -0.946", "Si 1.786 0.217 -0.545", "O 2.080 1.060 0.805", "O 1.191 1.173 -1.720", "O 0.634 -0.964 -0.254", "Si 0.424 -2.864 -0.473", "O 0.315 -3.010 1.166", "O 1.922 -2.864 -1.213", "O -0.902 -2.442 -1.404", "F 0.186 -4.522 -0.711", "F 0.524 2.858 1.594", "O 1.083 -0.885 2.837", "O -2.442 1.649 -1.160", "O -0.854 1.149 2.928", "O -0.908 3.717 -0.388", "O -0.965 0.005 -2.833", "O -1.535 -0.154 0.662", "H 2.989 -1.503 -1.159", "H 1.457 1.809 1.098", "H 0.425 0.783 -2.229", "H 0.546 -2.224 1.716", "H 2.233 -3.734 -1.505", "H -1.392 -3.198 -1.758", "H -1.476 1.555 3.549", "H 0.328 -0.292 3.037", "H 1.642 -0.320 2.270", "H -1.912 2.456 -0.909", "H -3.369 1.928 -1.196", "H -0.351 1.895 2.486", "H -1.388 0.332 1.512", "H -0.284 3.949 -1.093", "H -0.338 3.396 0.368", "H -1.609 0.556 -2.334", "H -0.973 -0.864 -2.373", "H -1.943 0.496 0.037", "H -0.287 -0.590 0.138"], "saddle 4": ["O 2.261 -0.986 -2.047", "Si 1.236 0.069 -1.343", "O 2.128 1.290 -0.749", "O 0.130 0.693 -2.383", "O 0.423 -0.764 -0.168", "Si -0.088 -2.954 0.184", "O 0.577 -2.695 1.639", "O 0.903 -3.138 -1.127", "O -1.594 -2.342 -0.124", "F -0.517 -4.533 0.404", "F 0.694 2.826 0.762", "O 2.402 -0.840 2.275", "O -2.966 1.719 -0.561", "O -1.033 0.856 1.273", "O -0.843 3.205 -1.403", "O -2.256 -0.472 -2.099", "O 1.943 1.799 2.834", "H 1.976 -1.914 -1.887", "H 1.635 1.954 -0.185", "H -0.762 0.236 -2.380", "H 1.183 -1.926 1.810", "H 1.040 -4.051 -1.422", "H -2.315 -2.987 -0.045", "H -1.831 1.083 0.748", "H 2.872 -1.165 3.057", "H 2.198 0.110 2.475", "H -2.303 2.384 -0.886", "H -3.798 2.198 -0.430", "H -0.451 1.651 1.177", "H 1.470 2.241 2.081", "H -0.298 3.202 -0.579", "H -0.484 2.444 -1.905", "H -2.660 0.263 -1.585", "H -2.041 -1.153 -1.423", "H 1.350 1.895 3.595", "H -0.179 -0.199 0.418"]}, "run_times": ["search by a learned potential (OrbMol-v2) plus a model of solvation (36 atoms): 881 s on 32 vCPUs (AMD EPYC).", "convergence of saddles, with the descents to their ends, by B3LYP-D4 in C-PCM water, in PySCF, 4 runs (36 atoms): 1,104 to 1,614 s each on 16 vCPUs (AMD EPYC, Intel Xeon).", "relaxation of the lowest candidates by B3LYP-D4 in C-PCM water, in PySCF, 4 runs (36 atoms): 711 to 946 s each on 16 vCPUs (AMD EPYC, Intel Xeon).", "vibrations by B3LYP-D4 in C-PCM water, in PySCF, 8 runs (36 atoms): 1,236 to 1,829 s each on 32 vCPUs (AMD EPYC, Intel Xeon).", "search by a learned potential (OrbMol-v2) plus a model of solvation, 2 runs (15 to 21 atoms): 152 to 1,103 s each on 16 vCPUs (AMD EPYC).", "relaxation of the lowest candidates by B3LYP-D4 in C-PCM water, in PySCF (15 atoms): 308 s on 8 vCPUs (Intel Xeon).", "vibrations by B3LYP-D4 in C-PCM water, in PySCF, 2 runs (15 to 21 atoms): 172 to 340 s each on 16 vCPUs (AMD EPYC).", "relaxation of the lowest candidates by B3LYP-D4 in C-PCM water, in PySCF, 4 runs (2 to 21 atoms): 12 to 281 s each on 4 vCPUs (AMD EPYC).", "search by a learned potential (OrbMol-v2) plus a model of solvation, 3 runs (2 to 9 atoms): 11 to 208 s each on 4 vCPUs (AMD EPYC).", "vibrations by B3LYP-D4 in C-PCM water, in PySCF, 3 runs (2 to 9 atoms): 7 to 67 s each on 4 vCPUs (AMD EPYC).", "def2-TZVPD single points in PySCF, in four functionals in SMD water, and in ωB97M-V also in C-PCM and a vacuum, 8 runs (36 atoms): 1,198 to 1,766 s each on 8 vCPUs (AMD EPYC).", "def2-TZVPD single points in PySCF, in four functionals in SMD water, and in ωB97M-V also in C-PCM and a vacuum, 5 runs (2 to 21 atoms): 11 to 374 s each on 4 vCPUs (AMD EPYC, Intel Xeon)."]}